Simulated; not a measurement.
{"formula": "Ni6Ir2Si", "space_group": "C2/m", "property": "orbital make-up of the electronic states", "method": {"name": "r²SCAN, with Löwdin's projections of the states", "program": "our DFT code", "known_error": "In our tests on 61 crystals, our DFT code and VASP agreed within 0.05 eV on a centre and 1 point on a share nine times in ten, but another choice of orbitals often changes a share by 10 to 60% of itself, and typically moves a centre by 0.1 eV, or by 0.3 for an early metal's d and 0.7 for a metal's p."}, "notes": ["Our DFT code projects the states on free atoms' orbitals, made orthogonal by Löwdin's method, and our own script averages over energy, so counts and shares are approximate.", "A shell's centre is the mean energy of the middle 80% of its filled states, over all its element's atoms, and its marks are the means around their 10% and 90% points. Its count includes its share of the bonds, so a formally empty shell has one too.", "Energies are from the Fermi level, and states are counted down to −12 eV, or −17 for Si 3p. A shell may have gaps between its marks, so its centre is a mean and needn't be a level. Weight in a distant band can pull a mark far out, and the centre too.", "Densities of states are of both spins, and are converged to about 5%, except beside narrow peaks and in dips. Those at the Fermi level are averaged over about 0.1 eV, so beside a steep edge they take in its tail.", "The rest of the states lies in shells that aren't named, such as most elements' outer s, or in no orbital, as between the atoms. Most metals' empty p shells aren't projected on, so their neighbours' counts and shares take in part of that weight.", "These states are calculated without spin–orbit coupling, which would split Ir 5d.", "The remaining notes are on the crystal's structure and ground state.", "r²SCAN can give a metal moments that are too large, or that the real one lacks, and can choose the wrong order."], "values": {"filled_shells": {"Ni 3d": {"electrons_per_atom": 8.8, "centre_eV": -2.17, "lower_mark_eV": -4.3, "upper_mark_eV": -0.6}, "Ir 5d": {"electrons_per_atom": 8.1, "centre_eV": -3.61, "lower_mark_eV": -6.1, "upper_mark_eV": -0.7}, "Si 3p": {"electrons_per_atom": 2.9, "centre_eV": -5.43, "lower_mark_eV": -7.8, "upper_mark_eV": -2.0}}, "states_at_the_fermi_level_per_eV_per_atom": 0.87, "mean_states_per_eV_per_atom_in_ranges_from_the_fermi_level": {"−1.5 to 0 eV": 1.65, "−0.3 to 0 eV": 1.03, "0 to 0.3 eV": 0.8, "0 to 1.5 eV": 0.6}, "shares_at_the_fermi_level_percent": {"Ni 3d": 70, "Ir 5d": 21, "Si 3p": 2, "the rest": 8}, "states_at_the_fermi_level_per_eV_per_atom_of_its_element": {"Ni 3d": 0.91, "Ir 5d": 0.81, "Si 3p": 0.13}}, "structure": {"cell": {"a": 11.071, "b": 3.572, "c": 5.566, "beta": 109.64}, "sites": [["Ni", "4i", 0.1144, 0, 0.6744], ["Ni", "4i", 0.2235, 0, 0.3319], ["Ni", "4i", 0.3277, 0, 0.0014], ["Ir", "4i", 0.4446, 0, 0.6798], ["Si", "2a", 0, 0, 0]], "relaxed_in": "r²SCAN", "starting_structure": "a calculated one from the Alexandria database"}, "ground_state": {"method": "r²SCAN", "program": "our DFT code", "energy_above_hull_meV_per_atom": 65, "magnetic_order": "ferromagnetic"}, "notes_on_the_results": {"notes": ["Within 1.5 eV of the Fermi level the density of states, per eV and atom and averaged over about 0.1 eV, is highest (2.15) at −0.95 eV. Within 1.5 eV of the Fermi level it is lowest (0.36) at the upper end of that range."]}, "run_times": {"this_property": ["Our DFT code, r²SCAN single point with density of states (9 atoms, 847 k-points, 4,693-point k-mesh for the density of states, spin-polarised): 2.3 min on 16 vCPUs (AMD EPYC)."]}}